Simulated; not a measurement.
{"formula": "MoO3", "space_group": "Pc", "property": "effective masses", "method": {"name": "r²SCAN+rVV10 without spin–orbit coupling or phonons, as the bare bands' conductivity masses, averaged over each edge's carriers at 300 K", "program": "The DFT code and BoltzTraP2 26.3.1", "known_error": "In our tests against HSE06 with spin–orbit coupling, r²SCAN's mean masses were 8% off for the electrons of 12 semiconductors and 13% off for the holes of nine, which were mostly too light."}, "notes": ["The layers lie in the bc plane.", "A carrier's mass is the harmonic mean over directions.", "The distance to the next band is the least at one k-point, among the states within 0.1 eV of the edge.", "Values are capped at 50 mₑ. A heavier mass is only rough, and the interpolation's noise can make it far too light.", "Coordinates of k are in the reciprocal axes of the conventional cell.", "The remaining notes are on the crystal's structure and ground state.", "The gap in r²SCAN+rVV10 is typically 20 to 30% too narrow, by our tests."], "caution": "The crystal's structure or ground state is in some doubt; see the notes after the results.", "values": {"electron_mass_mₑ": 1.1, "electron_masses_by_direction_mₑ": {"along c": 0.59, "along b": 1.1, "normal to the bc plane": "over 50"}, "electron_mass_within_layers_mₑ": 0.75, "electron_density_of_states_mass_mₑ": 2.3, "effective_density_of_conduction_states_at_300_K_per_cm3": 8.6e+19, "conduction_bottom_at": "Γ", "distance_to_the_next_conduction_band_eV": 0.63, "hole_mass_mₑ": 2.8, "hole_masses_by_direction_mₑ": {"along c": 1.5, "along b": 2.4, "normal to the bc plane": "over 50"}, "hole_mass_within_layers_mₑ": 1.8, "hole_density_of_states_mass_mₑ": 4.8, "effective_density_of_valence_states_at_300_K_per_cm3": 2.6e+20, "valence_top_at": "zone-boundary point k = (0.5, 0, 0)", "distance_to_the_next_valence_band_eV": 0.45}, "structure": {"cell": {"a": 8.363, "b": 4.878, "c": 5.328, "beta": 112.34}, "sites": [["Mo", "2a", 0, 0.23, 0], ["Mo", "2a", 0.4989, 0.2696, 0.2446], ["O", "2a", -0.024, 0.5398, 0.1695], ["O", "2a", 0.107, -0.0299, 0.8019], ["O", "2a", 0.2937, 0.39, 0.1203], ["O", "2a", 0.482, 0.0244, 0.9339], ["O", "2a", 0.6026, 0.5064, 1.0299], ["O", "2a", 0.8024, 0.0815, 0.8817]], "relaxed_in": "r²SCAN+rVV10", "starting_structure": "a calculated one from the Materials Project"}, "ground_state": {"method": "r²SCAN+rVV10", "program": "dft", "energy_above_hull_meV_per_atom": 79, "magnetic_order": "none"}, "notes_on_the_results": {"notes": ["Electrons, whose edge lies at Γ: 0.59 mₑ along c, 1.05 along b and 210 normal to the bc plane, with a harmonic mean of 1.13. Within the layers the mass runs from 0.59 mₑ along c to 1.05 along b, with a harmonic mean of 0.75. Their density-of-states mass, with all bands and valleys, is 2.28 mₑ. At the edge's own wavevector, the next band lies 0.68 eV higher. Among the states within 0.1 eV of the edge, that vertical distance falls to about 0.63 eV.", "The valence band comes within 0.02 eV of its top at Γ too.", "Holes, whose edge lies at the zone-boundary point k = (0.5, 0, 0): 1.51 mₑ along c, 2.36 along b and 1400 normal to the bc plane, with a harmonic mean of 2.76. Within the layers the mass runs from 1.51 mₑ along c to 2.36 along b, with a harmonic mean of 1.84. Their band comes within 0.02 eV of that edge at Γ, where the gap counts as direct. Their density-of-states mass, with all bands and valleys, is 4.76 mₑ. At the edge's own wavevector, the next band lies 0.45 eV lower. Among the states within 0.1 eV of the edge, that vertical distance is no smaller.", "The remaining notes are on the crystal's structure and ground state.", "The crystal's relaxation moved far from the starting structure.", "The crystal lies 79 meV per atom above another structure of this formula, in space group P2_1/c."]}, "run_times": {"this_property": ["r²SCAN+rVV10 single point with band energies, 5 runs (16 atoms, 48 k-points): from 10 s (bands at 76 k-points) to 22 s (bands at 320 k-points) on 16 vCPUs (AMD EPYC), summing to 83 s.", "BoltzTraP2, band interpolation and Boltzmann transport (16 atoms, 3 bands, 528 irreducible k-points): 5 s on 4 vCPUs (Intel Xeon).", "Together these used 22 vCPU-minutes."]}}